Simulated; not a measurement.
{"formula": "BaBi(CO3)2", "space_group": "C2/c", "property": "plasma frequency and Fermi velocity", "method": {"name": "r²SCAN", "program": "The DFT code and BoltzTraP2 26.3.1", "known_error": "In our tests on 28 metals, its plasma frequencies missed the measured ones by 13% in the median and were mostly too high, most of all in the magnets Fe and FeSn, at 1.7 and 2.6 times the measured."}, "caution": "Some of these results are doubtful; see the notes after them.", "values": {"plasma_frequency_eV": null, "rms_fermi_velocity_1e5_m_per_s": null, "resistivity_times_mean_free_path_1e-16_ohm_m2": null}, "structure": {"cell": {"a": 9.725, "b": 9.336, "c": 6.893, "beta": 106.01}, "sites": [["Ba", "4e", 0, 0.0809, 0.25], ["Bi", "4e", 0, 0.5268, 0.25], ["C", "8f", 0.2326, 0.1205, 0.6646], ["O", "8f", 0.1171, 0.1882, 0.6443], ["O", "8f", 0.142, 0.3263, 0.2513], ["O", "8f", 0.23, 0.0109, 0.0997]], "relaxed_in": "r²SCAN", "starting_structure": "a calculated one from the Alexandria database"}, "ground_state": {"method": "r²SCAN", "program": "dft", "energy_above_hull_meV_per_atom": 91, "magnetic_order": "none"}, "notes_on_the_results": {"notes": ["The sums over the Fermi surface are at 300 K, without spin–orbit coupling. The plasma frequency is Drude's, unscreened. All electrons are taken to have one mean free path λ, which isn't calculated. Correlations that make electrons heavier are left out. The figures below failed a check, so they are only a guide, and aren't given as values.", "The plasma frequency is 3.38 eV along c, 0.64 normal to the bc plane and 0.21 along b, with a root mean square of 1.99. The root-mean-square velocity is 8.72 × 10⁵ m/s. On their own k-mesh, these sums have 0.030 states per eV and atom at the Fermi level.", "The resistivity times λ is 42.6 × 10⁻¹⁶ Ω m² along c, 672 normal to the bc plane and 5800 along b, with a harmonic mean of 119. A product of over 999 isn't given as a value, since it is only rough, and the k-mesh's noise can make it far too low.", "With under 0.02 states per eV and atom at the Fermi level the sums are unsure, since the k-meshes may miss or misjudge such small pockets of carriers.", "The figures for the poorest direction aren't settled, since a plasma frequency differs by 0.14 eV between the two densest k-meshes that were used.", "These figures fail our check of the slopes at some points, where the interpolated ones are about 17% too shallow.", "The remaining notes are on the crystal's structure and ground state.", "The ground state's bands, in r²SCAN, touch or overlap only slightly, and that functional can close a real gap."]}, "run_times": {"this_property": ["r²SCAN single point with band energies, 20 runs (20 atoms, 75 k-points): from 13 s (bands at 88 k-points) to 74 s (bands at 1,525 k-points) on 16 vCPUs (AMD EPYC), summing to 15 min.", "BoltzTraP2, band interpolation and Boltzmann transport, 4 runs (20 atoms, 2 bands): from 2 s (88 irreducible k-points) to 9 s (1,507 irreducible k-points) on 4 vCPUs (AMD EPYC), summing to 17 s.", "BoltzTraP2, band interpolation and Boltzmann transport, 2 runs (20 atoms, 2 bands): 42 s (4,278 irreducible k-points) and 8.5 min (12,202 irreducible k-points) on 32 vCPUs.", "Together these used 8.9 vCPU-hours."]}}